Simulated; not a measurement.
{"material": "amorphous SiO₂/largely crystalline HfO₂ with an oxide layer of 75% Ag and 25% Mo", "family": "dipole layers between amorphous silica and largely crystalline hafnia", "design": {"dopant": "Mo", "codopant": "Ag", "share": 75}, "added_cations_1e14_per_cm2": {"Ag": 5.44, "Mo": 1.81}, "method": "Learned potentials made this structure. NEP89 quenched the two films, and PET-MAD relaxed them, and then, with every mass set to 25 u, melted the middle of the stack at 5000 K, held it at 3200 K for 4.5 ps, cooled it to 1400 K in 9 ps and then to 100 K, and relaxed it. r²SCAN at 500 eV (PAW, Γ point, dipole correction) then relaxed it for up to 12 steps, towards 0.12 eV/Å. Atoms tagged 0 stayed where the potentials put them, and those tagged 2 moved as one body. The undoped stacks' and crystalline oxides' values were calculated beforehand in the DFT code, with the same PAW files. A threshold shift is the vacuum step of a blank, which is the same stack with a layer of HfO₂, less this stack's.", "check_against_measurements": "This method missed its check: for six elements, differences between mean shifts were 0.32 V off, where 0.25 was allowed and predicting no change gives 0.44. That supports a large change's direction, and not its size. The other quantities are unchecked. No measured shift was compared for Ag. No measured shift was compared for Mo.", "limits": "There is no silicon channel, gate metal or fixed charge, and the layer was put at the interface by hand. The potentials have no explicit long-range electrostatics. PET-MAD's energies favour large dipoles more than r²SCAN's do, so it probably exaggerates differences between layers. The slab's free faces can set its gap. The melt's height is fixed by an assumed volume for each oxide, which the added thickness mostly repeats.", "note": "This is one small glass. Its step scatters from glass to glass by 0.6 to 1.2 V, depending on the layer, so only the mean of many is a prediction. A state's shares are as the DFT code divides it among the atoms, and another division would give other shares.", "zero_of_the_shifts": "The blank only adds HfO₂ to HfO₂, which should shift nothing, yet its vacuum step lies 0.26 ± 0.05 V from that of the stack with no layer, for an unknown cause. So the zero of these shifts is unsure by about that much, and those from the blank were mostly more negative than the measured ones.", "threshold_shift_of_all_cells_V": {"mean": -0.892, "standard_error": 0.084, "cells": 124, "mean_from_the_stack_with_no_layer": -0.617}, "r2SCAN": {"vacuum_step_hafnia_less_silica_eV": -0.5, "slab_gap_eV": 1.843, "highest_filled_state_shares": {"O": 0.38, "Si": 0.01, "Hf": 0.02, "Ag": 0.58, "Mo": 0.01}, "lowest_empty_state_shares": {"O": 0.37, "Si": 0.03, "Hf": 0.0, "Ag": 0.49, "Mo": 0.1}, "threshold_shift_V": -1.119, "largest_force_left_eV_per_angstrom": 0.062, "dopants": {"Ag": {"effective_coordination_number": 3.56, "oxygen_bond_angstrom": 2.351, "share_of_its_oxygens_on_Si": 0.41, "share_of_its_oxygens_on_Hf": 0.55}, "Mo": {"effective_coordination_number": 3.99, "oxygen_bond_angstrom": 1.78, "share_of_its_oxygens_on_Si": 0.12, "share_of_its_oxygens_on_Hf": 0.38}}, "Si_O_Si_bridges": 44, "oxygens_on_one_Si": 8, "O_O_bonds": 0}, "structure_from_the_learned_potentials": {"cell_angstrom": [10.5, 10.5, 29.0], "elements": "O O O O O O Si Si O Si Si O Si Si O O O Si O O O O O Si O Si O O O O O O Si O O Si Si Si O Si O O O O Si O O O Si O O Si Si Si O Si O O O Si O Si O O O Si O O O Si O O O Hf O Hf O O Hf O O O O O Hf Hf O O O O O O Hf O Hf O O O O Hf O O O O O O Hf Hf Hf Hf O O Hf O O O Hf Hf O O O Hf O O O Hf Hf Hf O Hf O O O Hf Hf O O Hf O O O O O Hf Ag Ag Ag Mo O Ag O Ag O O O Mo O O O Ag O", "tags": "01001011010111000000111110000110010111011001010100001110001000111111111121122112221212221211211211112221111212112222212221212222212112111211211111111111111111111", "positions_angstrom": [[6.141, 8.973, 7.404], [0.304, 4.073, 12.62], [9.391, 1.949, 9.164], [10.166, 5.298, 6.358], [1.132, 7.727, 9.887], [6.963, 2.756, 8.516], [8.36, 3.204, 9.287], [3.645, 9.142, 13.423], [1.742, 6.793, 5.586], [4.765, 8.834, 10.55], [8.683, 5.002, 6.964], [8.538, 0.293, 11.217], [10.449, 5.616, 13.06], [6.588, 9.066, 14.592], [5.403, 3.307, 6.558], [3.148, 7.397, 7.762], [1.824, 9.548, 8.087], [3.17, 6.574, 6.358], [3.683, 3.306, 8.536], [4.172, 9.455, 9.153], [3.025, 0.176, 13.482], [0.202, 6.222, 14.512], [8.463, 2.308, 14.488], [3.136, 4.044, 10.016], [4.976, 7.274, 10.221], [0.199, 6.823, 6.108], [8.494, 9.266, 6.68], [4.538, 7.1, 5.629], [6.724, 8.22, 5.108], [2.75, 8.122, 14.259], [6.59, 7.404, 14.744], [7.877, 6.436, 6.742], [0.592, 8.653, 8.674], [8.882, 5.686, 12.607], [10.077, 9.801, 9.157], [9.005, 0.407, 9.66], [0.873, 6.237, 10.457], [7.609, 9.467, 11.698], [7.638, 0.006, 8.918], [8.486, 5.349, 11.064], [6.691, 2.816, 16.7], [3.407, 5.007, 6.609], [8.854, 4.558, 8.537], [1.933, 5.137, 9.808], [5.357, 8.448, 6.047], [7.003, 5.79, 10.57], [4.016, 9.436, 6.389], [2.288, 3.408, 14.056], [8.147, 7.855, 5.898], [7.968, 3.675, 6.278], [6.979, 1.038, 6.57], [7.304, 10.127, 7.391], [1.528, 3.063, 12.619], [5.513, 5.798, 9.994], [0.637, 9.67, 13.872], [4.506, 4.257, 7.525], [0.11, 7.644, 7.51], [5.345, 5.358, 8.438], [6.46, 4.328, 14.097], [3.329, 9.028, 7.837], [9.567, 7.525, 5.13], [6.842, 2.643, 6.906], [8.334, 3.711, 10.823], [9.822, 5.87, 10.259], [1.051, 6.387, 12.074], [1.469, 0.52, 13.85], [2.584, 3.106, 11.3], [5.66, 1.628, 14.263], [6.073, 9.633, 11.08], [1.848, 2.868, 15.647], [0.988, 1.55, 12.681], [3.74, 8.847, 11.822], [10.402, 3.538, 23.89], [0.944, 7.964, 15.204], [3.404, 7.724, 19.623], [10.4, 10.228, 22.364], [5.151, 9.11, 22.077], [6.86, 5.216, 20.168], [5.08, 6.652, 19.798], [5.15, 6.388, 21.878], [5.151, 3.858, 22.068], [6.898, 3.539, 23.887], [5.068, 5.366, 18.179], [8.65, 9.113, 22.072], [5.279, 1.133, 19.732], [6.9, 4.977, 22.358], [10.403, 6.344, 23.83], [10.398, 1.095, 23.841], [9.943, 9.0, 16.007], [1.65, 9.108, 22.073], [8.666, 10.36, 18.166], [1.727, 5.37, 18.18], [1.65, 7.636, 23.461], [4.865, 2.903, 18.906], [3.381, 4.105, 18.287], [8.651, 3.863, 22.075], [10.122, 2.288, 19.259], [3.214, 3.077, 16.489], [10.495, 5.196, 20.206], [6.994, 9.16, 18.13], [5.158, 1.137, 21.88], [8.65, 6.391, 21.875], [3.397, 8.784, 23.892], [5.337, 10.446, 18.139], [3.404, 0.389, 20.194], [1.44, 7.899, 17.108], [6.748, 4.02, 18.423], [1.65, 2.389, 23.466], [8.661, 6.505, 19.624], [5.15, 7.637, 23.464], [0.608, 3.496, 16.453], [8.745, 4.786, 18.408], [10.403, 4.975, 22.358], [3.401, 6.342, 23.833], [1.655, 6.386, 21.875], [10.399, 8.786, 23.888], [3.4, 10.222, 22.363], [10.36, 9.009, 17.957], [6.9, 6.345, 23.832], [6.901, 8.786, 23.89], [8.652, 1.143, 21.88], [1.507, 1.067, 19.698], [1.652, 3.856, 22.072], [6.988, 9.647, 16.028], [3.402, 3.536, 23.889], [3.401, 4.974, 22.359], [8.65, 7.641, 23.46], [5.152, 2.391, 23.462], [3.403, 1.094, 23.833], [8.667, 1.039, 19.788], [1.646, 1.136, 21.883], [0.017, 7.679, 19.594], [6.762, 7.746, 19.707], [6.901, 10.229, 22.365], [0.151, 4.001, 18.406], [10.376, 10.417, 20.311], [3.416, 5.18, 20.232], [8.651, 2.39, 23.467], [6.908, 10.379, 20.211], [7.194, 2.374, 19.507], [6.905, 1.096, 23.841], [1.985, 2.916, 19.075], [7.046, 5.358, 16.648], [1.722, 6.613, 19.771], [4.529, 0.889, 16.248], [9.112, 0.39, 15.275], [10.236, 8.684, 12.157], [6.85, 2.811, 14.89], [1.307, 10.455, 18.11], [4.286, 4.58, 13.577], [8.34, 8.153, 11.232], [3.321, 9.238, 17.778], [5.489, 7.796, 17.325], [4.464, 4.728, 10.728], [1.497, 1.301, 15.282], [5.81, 6.478, 16.137], [7.494, 9.591, 13.35], [8.562, 7.742, 18.024], [5.051, 9.355, 14.169], [4.441, 1.854, 12.456], [4.339, 5.763, 15.567]]}, "structure_after_r2SCAN": {"cell_angstrom": [10.5, 10.5, 29.0], "elements": "O O O O O O Si Si O Si Si O Si Si O O O Si O O O O O Si O Si O O O O O O Si O O Si Si Si O Si O O O O Si O O O Si O O Si Si Si O Si O O O Si O Si O O O Si O O O Si O O O Hf O Hf O O Hf O O O O O Hf Hf O O O O O O Hf O Hf O O O O Hf O O O O O O Hf Hf Hf Hf O O Hf O O O Hf Hf O O O Hf O O O Hf Hf Hf O Hf O O O Hf Hf O O Hf O O O O O Hf Ag Ag Ag Mo O Ag O Ag O O O Mo O O O Ag O", "tags": "01001011010111000000111110000110010111011001010100001110001000111111111121122112221212221211211211112221111212112222212221212222212112111211211111111111111111111", "positions_angstrom": [[6.141, 8.973, 7.404], [0.378, 3.887, 12.508], [9.391, 1.949, 9.164], [10.166, 5.298, 6.358], [1.132, 7.706, 9.872], [6.963, 2.756, 8.516], [8.365, 3.199, 9.283], [3.801, 9.022, 13.376], [1.742, 6.793, 5.586], [4.815, 8.79, 10.504], [8.683, 5.002, 6.964], [8.544, 0.299, 11.187], [10.586, 5.426, 13.012], [6.722, 8.841, 14.376], [5.403, 3.307, 6.558], [3.148, 7.397, 7.762], [1.824, 9.548, 8.087], [3.17, 6.574, 6.358], [3.683, 3.306, 8.536], [4.172, 9.455, 9.153], [3.161, 0.042, 13.278], [0.412, 5.984, 14.467], [8.84, 2.137, 14.103], [3.128, 4.04, 9.961], [5.151, 7.293, 10.085], [0.199, 6.823, 6.108], [8.494, 9.266, 6.68], [4.538, 7.1, 5.629], [6.724, 8.22, 5.108], [3.045, 8.001, 14.339], [6.533, 7.197, 14.376], [7.877, 6.436, 6.742], [0.592, 8.653, 8.674], [9.005, 5.611, 12.611], [10.077, 9.801, 9.157], [9.018, 0.412, 9.644], [0.892, 6.201, 10.418], [7.623, 9.443, 11.533], [7.638, 0.006, 8.918], [8.522, 5.289, 11.089], [6.935, 2.603, 16.213], [3.407, 5.007, 6.609], [8.854, 4.558, 8.537], [1.938, 5.133, 9.715], [5.357, 8.448, 6.047], [7.012, 5.688, 10.637], [4.016, 9.436, 6.389], [2.441, 3.086, 13.762], [8.147, 7.855, 5.898], [7.968, 3.675, 6.278], [6.979, 1.038, 6.57], [7.304, 10.127, 7.391], [1.565, 2.828, 12.397], [5.55, 5.767, 9.997], [0.907, 9.296, 13.532], [4.506, 4.257, 7.525], [0.11, 7.644, 7.51], [5.345, 5.358, 8.438], [6.74, 4.102, 13.601], [3.329, 9.028, 7.837], [9.567, 7.525, 5.13], [6.842, 2.643, 6.906], [8.372, 3.658, 10.827], [9.834, 5.836, 10.254], [1.141, 6.247, 12.023], [1.552, 0.244, 13.542], [2.58, 2.981, 11.091], [6.085, 1.395, 13.727], [6.056, 9.699, 11.029], [1.998, 2.535, 15.312], [1.054, 1.294, 12.384], [3.85, 8.605, 11.8], [10.681, 3.293, 23.408], [1.206, 7.704, 15.151], [3.682, 7.514, 19.205], [10.679, 9.984, 21.883], [5.429, 8.865, 21.596], [7.119, 4.956, 19.7], [5.336, 6.424, 19.324], [5.429, 6.143, 21.396], [5.43, 3.614, 21.586], [7.177, 3.294, 23.406], [5.36, 5.111, 17.701], [8.929, 8.869, 21.59], [5.544, 0.91, 19.262], [7.179, 4.732, 21.877], [10.682, 6.1, 23.348], [10.677, 0.85, 23.36], [10.33, 8.882, 15.815], [1.928, 8.864, 21.591], [8.912, 10.169, 17.755], [1.998, 5.09, 17.685], [1.928, 7.391, 22.98], [5.138, 2.668, 18.43], [3.647, 3.866, 17.825], [8.93, 3.619, 21.594], [10.422, 2.052, 18.857], [3.394, 2.684, 16.112], [10.777, 4.96, 19.728], [7.266, 8.915, 17.819], [5.437, 0.893, 21.399], [8.929, 6.146, 21.394], [3.676, 8.54, 23.41], [5.637, 10.232, 17.69], [3.69, 0.152, 19.728], [1.621, 7.549, 17.11], [7.028, 3.787, 17.945], [1.929, 2.145, 22.985], [8.928, 6.247, 19.212], [5.428, 7.393, 22.983], [0.787, 3.246, 16.064], [9.002, 4.541, 17.95], [10.681, 4.73, 21.877], [3.68, 6.097, 23.352], [1.934, 6.141, 21.394], [10.677, 8.541, 23.407], [3.679, 9.978, 21.882], [10.611, 8.866, 17.836], [7.178, 6.1, 23.351], [7.18, 8.542, 23.409], [8.93, 0.898, 21.399], [1.811, 0.861, 19.249], [1.931, 3.612, 21.59], [7.307, 9.31, 15.765], [3.68, 3.291, 23.407], [3.68, 4.73, 21.877], [8.928, 7.396, 22.979], [5.431, 2.146, 22.981], [3.682, 0.849, 23.351], [8.925, 0.864, 19.338], [1.925, 0.892, 21.402], [0.228, 7.453, 19.372], [7.049, 7.483, 19.351], [7.179, 9.984, 21.884], [0.41, 3.769, 17.996], [10.65, 10.142, 19.785], [3.695, 4.96, 19.723], [8.93, 2.146, 22.986], [7.185, 10.142, 19.748], [7.455, 2.148, 19.031], [7.184, 0.851, 23.359], [2.269, 2.705, 18.666], [7.3, 5.177, 16.165], [1.982, 6.432, 19.21], [4.787, 0.776, 15.827], [9.322, 0.22, 15.079], [10.077, 8.47, 12.106], [7.191, 2.605, 14.406], [1.65, 10.242, 17.675], [4.49, 4.18, 13.291], [8.294, 8.154, 10.922], [3.616, 9.075, 17.275], [5.697, 7.513, 17.055], [4.428, 4.76, 10.712], [1.508, 1.008, 14.974], [5.931, 6.191, 15.816], [7.628, 9.383, 13.165], [8.869, 7.544, 17.68], [5.216, 9.36, 14.07], [4.662, 1.452, 12.047], [4.492, 5.364, 15.284]]}, "run_times": ["melt and quench of 2 cells with the learned potential PET-MAD, 64 runs (161 atoms): 1,907 to 6,423 s each on 4 vCPUs (AMD EPYC, Intel Xeon).", "r²SCAN relaxation, 124 runs (161 atoms): 119 to 1,151 s each on 16 vCPUs (AMD EPYC, Intel Xeon).", "HSE06 single point, 4 runs (161 atoms): 482 to 932 s each on 16 vCPUs (AMD EPYC, Intel Xeon)."]}